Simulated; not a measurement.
{"formula": "Ni2Pd3Au", "space_group": "P4/mmm", "property": "electric field gradients and quadrupole couplings", "method": {"name": "r²SCAN", "program": "our DFT code", "known_error": "These runs use our DFT code's usual PAW data, as the ground state did."}, "notes": ["The gradients are for atoms at rest. Vzz is the tensor's principal value of largest size. A coupling is the size of eQVzz/h, for the isotope's tabulated quadrupole moment Q (Stone, IAEA, INDC(NDS)-0833, 2021). A site's number counts its element's sites in the structure's order.", "Spin–orbit coupling is left out, which can move the gradients at and beside Au. In our tests it moved some heavy elements' by next to nothing, and Bi's in Bi₂Se₃ by over half.", "The gradients are those of the magnetic state, whose order, uneven filling of the orbitals or slight distortion can give a site a gradient or an asymmetry that the structure's symmetry forbids. Where it makes a site's atoms differ, the largest is given. An NQR line leaves out the hyperfine field of that order, which would split it.", "The remaining notes are on the crystal's structure and ground state.", "r²SCAN can give a metal moments that are too large, or that the real one lacks, and can choose the wrong order."], "caution": "Some of these results are doubtful; see the notes after them.", "structure": {"cell": {"a": 2.773, "c": 10.941}, "sites": [["Ni", "2g", 0, 0, 0.1562], ["Pd", "1c", 0.5, 0.5, 0], ["Pd", "2h", 0.5, 0.5, 0.3079], ["Au", "1b", 0, 0, 0.5]], "relaxed_in": "r²SCAN", "starting_structure": "a calculated one from the Alexandria database"}, "values": {"sites": {"Ni": {"Vzz_1e21_V_per_m2": 5.28, "asymmetry": 0.0, "isotope": "61Ni", "quadrupole_coupling_size_MHz": 20.7, "highest_NQR_line_MHz": 10.3}, "Pd1": {"Vzz_1e21_V_per_m2": 0.51, "asymmetry": 0.0, "isotope": "105Pd", "quadrupole_coupling_size_MHz": 8.07, "highest_NQR_line_MHz": 2.42}, "Pd2": {"Vzz_1e21_V_per_m2": 0.46, "asymmetry": 0.0, "isotope": "105Pd", "quadrupole_coupling_size_MHz": 7.27, "highest_NQR_line_MHz": 2.18}, "Au": {"Vzz_1e21_V_per_m2": 2.6, "asymmetry": 0.0, "Vzz_axis": "along c", "isotope": "197Au", "quadrupole_coupling_size_MHz": 34.4, "highest_NQR_line_MHz": 17.2}}}, "ground_state": {"method": "r²SCAN", "program": "our DFT code", "energy_above_hull_meV_per_atom": 39, "magnetic_order": "ferromagnetic", "kind_of_order_is_decided_in_this_method": false}, "notes_on_the_results": {"notes": ["By Löwdin's projections in our DFT code, Au's d orbitals hold 9.73 electrons, and dxy + dx²−y² − (dxz + dyz)/2 − dz² is −0.01, with z along the axis of Vzz. These counts move charge from anions to cations, so they compare only between sites with like neighbours, and to about 0.03 electron. A positive imbalance makes Vzz more positive, but uneven p orbitals, which aren't counted, often outweigh it.", "The gradient at Pd1 and Pd2 is what is left of large parts that cancel. In our repeats of gradients over 0.3 × 10²¹ V/m² that passed our other checks, our DFT code's and VASP's sizes differed by over a quarter at 3 of 36 sites of Pd.", "The gradient at Au is less sure than the known error says. Those of linear gold(I) were 11 to 38% too small, and those of square-planar gold(III) up to 1.9 mm/s off, most of all where the measured one is near zero.", "The gradient at Ni is less sure than the known error says. In our repeats of gradients over 0.3 × 10²¹ V/m² that passed our other checks, our DFT code's and VASP's sizes differed by over a quarter at 17 of 48 sites of Ni, against 4% of the sites of most other elements.", "At Ni, Pd1 and Pd2, a coarser mesh of k-points may change the gradient by up to a quarter, or by 0.04 × 10²¹ V/m² where it is small.", "The remaining notes are on the crystal's structure and ground state.", "The magnetic order is undecided, since the lowest states are too close to rank with confidence."]}, "run_times": {"this_property": ["Our DFT code, r²SCAN single point with electric field gradients (6 atoms, 4,500 k-points, spin-polarised): 38 s on 16 vCPUs (Intel Xeon).", "Our DFT code, r²SCAN single point with electric field gradients on a coarser k-mesh as a check (6 atoms, 2,048 k-points, spin-polarised): 1.9 min on 4 vCPUs (Intel Xeon).", "Our DFT code, r²SCAN single point (6 atoms, 2,048 k-points, spin-polarised): 40 s on 16 vCPUs (AMD EPYC).", "Together these used 29 vCPU-minutes."]}}